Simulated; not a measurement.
{"pair": "Cl–Sc", "atomic_numbers": [17, 21], "series": ["Short-range repulsion between Cl and another atom", "Short-range repulsion between Sc and another atom"], "about": "The energy of two neutral atoms as they're pushed together, over that of the separate atoms in the same method. It sets how an ion scatters and slows in plasma etching, sputtering and implantation. Each value is that of the lowest electronic state found with the nuclei at rest. A real collision can be too fast to stay in that state, and can eject electrons, and in a solid the neighbours change the last few eV.", "method": "All-electron calculations in PySCF, spin-unrestricted, with scalar relativity (spin-free X2C), Gaussian nuclei, density fitting and no spin–orbit coupling. The basis is Dyall's uncontracted all-electron triple-zeta one, to which we added even-tempered diffuse functions, and d and f functions in its gaps. It has no counterpoise correction. Of the functionals, r²SCAN is the main one, and only ωB97M-V has a term for dispersion.", "search": "At each distance r²SCAN searched the spins and the numbers of filled σ, π, δ and φ orbitals, in the like double-zeta basis, with real orbitals and the symmetry C2v. It moved one electron at a time, tried the neighbouring distances' configurations and orbitals, and tried opposite spins on the two atoms. The other methods ranked up to twelve of its configurations within 2 eV of its lowest, in that basis. Its own lowest few and each of theirs were then run in the triple-zeta basis, where each method gives its lowest. They all start from r²SCAN's orbitals, so they can miss a state that it puts higher or lacks, as where Hartree–Fock would part the two spins further, or slide into another of the same symmetry. No solution's stability was tested, so one may be a saddle point, and too high. For each free atom, up to eight within 2 eV were run in every method. A d-block atom was also run from every high-spin filling of its s and d orbitals, and of their hybrids. Under about 100 eV, Hartree–Fock then made a like search of its own for the pair, and gives the lower of its two results. MP2 and CCSD(T) weren't run on that search's states.", "correlated_methods": "CCSD(T) is unrestricted MP2 in the triple-zeta basis, plus the difference between CCSD(T) and MP2 in the double-zeta one, without its highest empty orbitals. For the pair it's the lowest over the configurations that are lowest in r²SCAN, ωB97M-V or MP2. A run with an amplitude over 0.6 has broken down, and isn't counted, for the pair or for an atom. CCSD(T) also needs the same Hartree–Fock determinant in both bases. So under 100 eV it isn't given where a jump in the difference between their MP2 correlation energies suggests otherwise, as at about 0.2% of points. MP2 and CCSD(T) correlate the outer 36 of the 38 electrons, and are given only at distances where a gap still lies between those and the rest. In MP2 tests of four heavy pairs that freeze shallow shells, that raised the repulsion by up to 4% at 20 to 110 eV, and by up to 16% at a few eV.", "formulas": "ZBL, Kr–C and Molière aren't calculations of this pair. They're the general screened Coulomb formulas that simulators of sputtering and implantation use, with the last two on Firsov's screening length, as in SDTrimSP's manual (Mutzke et al., report IPP 2019-02).", "numerical_checks": "A sample of 89 pairs was searched again, about twice as widely. Atoms with open d shells are the hardest to search, and there is one such atom in 39 of those pairs, and two in 14. Of the sample's 1845 distances, the second search was over 0.05 eV lower at 5 (at worst by 0.08 eV, for Mg–La at 2.2 Å, or 4% of its energy of 2.11 eV), and the first at 4 (at worst by 0.12 eV, for Br–Zr at 2 Å, or 7.1% of its energy of -1.67 eV). At 24 test geometries of 12 pairs, a much finer grid, exact integrals on the same density, and dropping fewer nearly dependent functions each moved r²SCAN's repulsion by at most 0.004 eV, and at most 0.7%.", "lab_check": "This sort of pair hasn't been checked against measurements, which we have only for pairs of noble gases. Pairs of noble gases missed our check against 26 curves of 14 pairs, which were fitted to the scattering of fast beams between 1954 and 1974, and mostly come from one review (Leonas, Sov. Phys. Usp. 15, 266 (1973)). At the middles of those curves, from 0.4 to 78 eV, r²SCAN's closest approach is off by a mean 5.4% (the mark was 5%, the signed mean is +3.7% and the worst 13%), CCSD(T)'s by 5.4% and the ZBL formula's by 9.7%. In its changes between pairs, of a mean 0.61 Å, r²SCAN is off by 21% (the mark was a third), with the right sign in 219 of the 222 over 0.1 Å.", "free_atoms_in_r²SCAN": {"Cl": {"spin": 1, "highest_filled_level_eV": -8.44}, "Sc": {"spin": 1, "highest_filled_level_eV": -3.69}}, "energies_eV": [{"distance_Å": 0.15, "r²SCAN": 12212.0, "LDA": 12194.1, "PBE0": 12209.7, "ωB97M-V": 12215.0, "Hartree–Fock": 12222.4, "MP2": 12213.0, "CCSD(T)": 12214.0, "ZBL": 11976.3, "Kr–C": 12196.9, "Molière": 11697.8}, {"distance_Å": 0.2, "r²SCAN": 7015.5, "LDA": 6999.0, "PBE0": 7013.2, "ωB97M-V": 7017.7, "Hartree–Fock": 7024.0, "MP2": 7015.5, "CCSD(T)": 7016.6, "ZBL": 6893.6, "Kr–C": 7094.5, "Molière": 6849.8}, {"distance_Å": 0.25, "r²SCAN": 4502.1, "LDA": 4486.4, "PBE0": 4499.4, "ωB97M-V": 4503.6, "Hartree–Fock": 4510.6, "MP2": 4501.8, "CCSD(T)": 4503.1, "ZBL": 4308.8, "Kr–C": 4499.6, "Molière": 4408.0}, {"distance_Å": 0.3, "r²SCAN": 3026.0, "LDA": 3013.5, "PBE0": 3024.8, "ωB97M-V": 3028.1, "Hartree–Fock": 3036.0, "MP2": 3027.6, "CCSD(T)": 3029.2, "ZBL": 2846.5, "Kr–C": 3018.0, "Molière": 3024.9}, {"distance_Å": 0.35, "r²SCAN": 2069.9, "LDA": 2059.6, "PBE0": 2069.0, "ωB97M-V": 2071.6, "Hartree–Fock": 2077.2, "MP2": 2070.1, "CCSD(T)": 2071.7, "ZBL": 1958.9, "Kr–C": 2105.5, "Molière": 2173.0}, {"distance_Å": 0.4, "r²SCAN": 1465.9, "LDA": 1457.5, "PBE0": 1465.4, "ωB97M-V": 1467.5, "Hartree–Fock": 1472.8, "MP2": 1465.6, "CCSD(T)": 1467.1, "ZBL": 1391.8, "Kr–C": 1513.0, "Molière": 1614.1}, {"distance_Å": 0.45, "r²SCAN": 1074.4, "LDA": 1067.2, "PBE0": 1074.2, "ωB97M-V": 1076.0, "Hartree–Fock": 1081.3, "MP2": 1074.1, "CCSD(T)": 1075.5, "ZBL": 1014.7, "Kr–C": 1112.9, "Molière": 1228.9}, {"distance_Å": 0.5, "r²SCAN": 808.4, "LDA": 801.7, "PBE0": 808.4, "ωB97M-V": 810.4, "Hartree–Fock": 815.4, "MP2": 808.9, "CCSD(T)": 810.3, "ZBL": 755.7, "Kr–C": 834.5, "Molière": 953.3}, {"distance_Å": 0.6, "r²SCAN": 488.0, "LDA": 482.6, "PBE0": 488.0, "ωB97M-V": 489.8, "Hartree–Fock": 494.3, "MP2": 488.9, "CCSD(T)": 490.0, "ZBL": 440.9, "Kr–C": 491.4, "Molière": 597.0}, {"distance_Å": 0.7, "r²SCAN": 314.1, "LDA": 309.4, "PBE0": 314.2, "ωB97M-V": 315.7, "Hartree–Fock": 320.5, "MP2": 315.4, "CCSD(T)": 315.7, "ZBL": 270.9, "Kr–C": 303.9, "Molière": 387.7}, {"distance_Å": 0.8, "r²SCAN": 198.0, "LDA": 194.3, "PBE0": 198.1, "ωB97M-V": 199.3, "Hartree–Fock": 203.6, "MP2": 198.6, "CCSD(T)": 199.6, "ZBL": 172.9, "Kr–C": 195.2, "Molière": 257.9}, {"distance_Å": 0.9, "r²SCAN": 122.7, "LDA": 119.5, "PBE0": 123.1, "ωB97M-V": 124.2, "Hartree–Fock": 128.9, "MP2": 123.1, "CCSD(T)": 124.5, "ZBL": 113.7, "Kr–C": 129.1, "Molière": 174.6}, {"distance_Å": 1.0, "r²SCAN": 77.99, "LDA": 74.78, "PBE0": 78.42, "ωB97M-V": 79.32, "Hartree–Fock": 83.53, "MP2": 78.11, "CCSD(T)": 79.7, "ZBL": 76.55, "Kr–C": 87.43, "Molière": 119.8}, {"distance_Å": 1.1, "r²SCAN": 51.83, "LDA": 49.06, "PBE0": 52.19, "ωB97M-V": 52.83, "Hartree–Fock": 57.33, "MP2": 51.88, "CCSD(T)": 53.14, "ZBL": 52.58, "Kr–C": 60.32, "Molière": 83.03}, {"distance_Å": 1.2, "r²SCAN": 35.04, "LDA": 32.31, "PBE0": 34.97, "ωB97M-V": 35.42, "Hartree–Fock": 39.57, "MP2": 35.0, "CCSD(T)": 35.64, "ZBL": 36.73, "Kr–C": 42.23, "Molière": 58.04}, {"distance_Å": 1.3, "r²SCAN": 22.2, "LDA": 19.79, "PBE0": 22.14, "ωB97M-V": 22.56, "Hartree–Fock": 26.42, "MP2": 22.14, "CCSD(T)": 22.79, "ZBL": 26.06, "Kr–C": 29.92, "Molière": 40.85}, {"distance_Å": 1.4, "r²SCAN": 13.34, "LDA": 11.21, "PBE0": 13.31, "ωB97M-V": 13.68, "Hartree–Fock": 17.19, "MP2": 13.25, "CCSD(T)": 13.91, "ZBL": 18.74, "Kr–C": 21.4, "Molière": 28.93}, {"distance_Å": 1.5, "r²SCAN": 7.14, "LDA": 5.255, "PBE0": 7.144, "ωB97M-V": 7.451, "Hartree–Fock": 10.6, "MP2": 7.023, "CCSD(T)": 7.662, "ZBL": 13.65, "Kr–C": 15.43, "Molière": 20.59}, {"distance_Å": 1.6, "r²SCAN": 2.82, "LDA": 1.142, "PBE0": 2.845, "ωB97M-V": 3.082, "Hartree–Fock": 5.884, "MP2": 2.688, "CCSD(T)": 3.272, "ZBL": 10.06, "Kr–C": 11.19, "Molière": 14.72}, {"distance_Å": 1.8, "r²SCAN": -2.091, "LDA": -3.438, "PBE0": -2.039, "ωB97M-V": -1.931, "Hartree–Fock": 0.247, "MP2": -2.233, "CCSD(T)": -1.785, "ZBL": 5.641, "Kr–C": 5.983, "Molière": 7.611}, {"distance_Å": 2.0, "r²SCAN": -4.219, "LDA": -5.162, "PBE0": -3.981, "ωB97M-V": -3.969, "Hartree–Fock": -2.448, "MP2": -4.197, "CCSD(T)": -3.855, "ZBL": 3.284, "Kr–C": 3.247, "Molière": 3.984}], "closest_approach": {"about": "The turning point of a head-on collision with that energy in the centre-of-mass frame, by interpolating each method's energies.", "values": [{"energy_eV": 1, "distance_Å": {"r²SCAN": 1.657, "LDA": 1.604, "PBE0": 1.658, "ωB97M-V": 1.664, "Hartree–Fock": 1.763, "MP2": 1.652, "CCSD(T)": 1.67, "ZBL": 2.484, "Kr–C": 2.396, "Molière": 2.437}, "formulas'_errors_in_%_of_r²SCAN's_distance": {"ZBL": 49.9, "Kr–C": 44.6, "Molière": 47.1}, "of_the_methods_but_Hartree–Fock": {"spread_in_%_of_r²SCAN's_distance": 4.0, "against_ZBL": "all stop the atoms closer together"}}, {"energy_eV": 3, "distance_Å": {"r²SCAN": 1.595, "LDA": 1.55, "PBE0": 1.596, "ωB97M-V": 1.602, "Hartree–Fock": 1.684, "MP2": 1.591, "CCSD(T)": 1.608, "ZBL": 2.035, "Kr–C": 2.026, "Molière": 2.089}, "formulas'_errors_in_%_of_r²SCAN's_distance": {"ZBL": 27.6, "Kr–C": 27.0, "Molière": 31.0}, "of_the_methods_but_Hartree–Fock": {"spread_in_%_of_r²SCAN's_distance": 3.6, "against_ZBL": "all stop the atoms closer together"}}, {"energy_eV": 10, "distance_Å": {"r²SCAN": 1.449, "LDA": 1.418, "PBE0": 1.449, "ωB97M-V": 1.455, "Hartree–Fock": 1.511, "MP2": 1.448, "CCSD(T)": 1.458, "ZBL": 1.602, "Kr–C": 1.636, "Molière": 1.717}, "formulas'_errors_in_%_of_r²SCAN's_distance": {"ZBL": 10.5, "Kr–C": 12.8, "Molière": 18.4}, "of_the_methods_but_Hartree–Fock": {"spread_in_%_of_r²SCAN's_distance": 2.8, "against_ZBL": "all stop the atoms closer together"}}, {"energy_eV": 30, "distance_Å": {"r²SCAN": 1.236, "LDA": 1.216, "PBE0": 1.235, "ωB97M-V": 1.238, "Hartree–Fock": 1.269, "MP2": 1.235, "CCSD(T)": 1.24, "ZBL": 1.258, "Kr–C": 1.299, "Molière": 1.389}, "formulas'_errors_in_%_of_r²SCAN's_distance": {"ZBL": 1.8, "Kr–C": 5.1, "Molière": 12.4}, "of_the_methods_but_Hartree–Fock": {"spread_in_%_of_r²SCAN's_distance": 1.9, "against_ZBL": "all stop the atoms closer together"}}, {"energy_eV": 100, "distance_Å": {"r²SCAN": 0.944, "LDA": 0.937, "PBE0": 0.945, "ωB97M-V": 0.947, "Hartree–Fock": 0.957, "MP2": 0.945, "CCSD(T)": 0.948, "ZBL": 0.932, "Kr–C": 0.965, "Molière": 1.049}, "formulas'_errors_in_%_of_r²SCAN's_distance": {"ZBL": -1.3, "Kr–C": 2.2, "Molière": 11.1}, "of_the_methods_but_Hartree–Fock": {"spread_in_%_of_r²SCAN's_distance": 1.2, "against_ZBL": "all stop the atoms farther apart"}}, {"energy_eV": 300, "distance_Å": {"r²SCAN": 0.71, "LDA": 0.707, "PBE0": 0.71, "ωB97M-V": 0.711, "Hartree–Fock": 0.715, "MP2": 0.711, "CCSD(T)": 0.711, "ZBL": 0.678, "Kr–C": 0.703, "Molière": 0.762}, "formulas'_errors_in_%_of_r²SCAN's_distance": {"ZBL": -4.5, "Kr–C": -1.0, "Molière": 7.3}, "of_the_methods_but_Hartree–Fock": {"spread_in_%_of_r²SCAN's_distance": 0.6, "against_ZBL": "all stop the atoms farther apart"}}, {"energy_eV": 1000, "distance_Å": {"r²SCAN": 0.4622, "LDA": 0.461, "PBE0": 0.4622, "ωB97M-V": 0.4625, "Hartree–Fock": 0.4634, "MP2": 0.4622, "CCSD(T)": 0.4624, "ZBL": 0.4524, "Kr–C": 0.4682, "Molière": 0.4903}, "formulas'_errors_in_%_of_r²SCAN's_distance": {"ZBL": -2.1, "Kr–C": 1.3, "Molière": 6.1}, "of_the_methods_but_Hartree–Fock": {"spread_in_%_of_r²SCAN's_distance": 0.3, "against_ZBL": "all stop the atoms farther apart"}}, {"energy_eV": 3000, "distance_Å": {"r²SCAN": 0.3011, "LDA": 0.3006, "PBE0": 0.3011, "ωB97M-V": 0.3012, "Hartree–Fock": 0.3015, "MP2": 0.3012, "CCSD(T)": 0.3013, "ZBL": 0.2934, "Kr–C": 0.3008, "Molière": 0.3012}, "formulas'_errors_in_%_of_r²SCAN's_distance": {"ZBL": -2.6, "Kr–C": -0.1, "Molière": 0.0}, "of_the_methods_but_Hartree–Fock": {"spread_in_%_of_r²SCAN's_distance": 0.2, "against_ZBL": "all stop the atoms farther apart"}}]}, "momentum_transfer_cross_section": {"about": "The classical scattering integral of 1 − cos θ over the impact area, at that energy in the centre-of-mass frame, by our own quadrature. A calculated curve counts only where it's positive, so the pair's attraction is left out. The nuclear stopping is the energy that the moving atom loses to one at rest, integrated over the impact area, and so is that area times half its loss in a head-on collision. It's for the elements' mean masses, and leaves out electronic stopping.", "values": [{"energy_eV": 100, "area_Å²": {"r²SCAN": 3.38, "LDA": 3.31, "PBE0": 3.39, "ωB97M-V": 3.41, "Hartree–Fock": 3.51, "MP2": 3.38, "CCSD(T)": 3.41, "ZBL": 3.3, "Kr–C": 3.54, "Molière": 4.15}, "formulas'_errors_in_%_of_r²SCAN's_area": {"ZBL": -2.4, "Kr–C": 4.8, "Molière": 22.7}, "nuclear_stopping": {"Cl on Sc": {"energy_in_the_laboratory_eV": 179, "eV_Å²": {"r²SCAN": 298.0, "ZBL": 291.0}}, "Sc on Cl": {"energy_in_the_laboratory_eV": 227, "eV_Å²": {"r²SCAN": 378.0, "ZBL": 369.0}}}}, {"energy_eV": 300, "area_Å²": {"r²SCAN": 1.97, "LDA": 1.95, "PBE0": 1.97, "ωB97M-V": 1.98, "Hartree–Fock": 2.0, "MP2": 1.97, "CCSD(T)": 1.98, "ZBL": 1.82, "Kr–C": 1.95, "Molière": 2.31}, "formulas'_errors_in_%_of_r²SCAN's_area": {"ZBL": -7.7, "Kr–C": -0.8, "Molière": 17.6}, "nuclear_stopping": {"Cl on Sc": {"energy_in_the_laboratory_eV": 537, "eV_Å²": {"r²SCAN": 521.0, "ZBL": 480.0}}, "Sc on Cl": {"energy_in_the_laboratory_eV": 680, "eV_Å²": {"r²SCAN": 660.0, "ZBL": 609.0}}}}, {"energy_eV": 1000, "area_Å²": {"r²SCAN": 0.909, "LDA": 0.903, "PBE0": 0.909, "ωB97M-V": 0.911, "Hartree–Fock": 0.915, "MP2": 0.91, "CCSD(T)": 0.911, "ZBL": 0.85, "Kr–C": 0.912, "Molière": 1.04}, "formulas'_errors_in_%_of_r²SCAN's_area": {"ZBL": -6.5, "Kr–C": 0.4, "Molière": 14.4}, "nuclear_stopping": {"Cl on Sc": {"energy_in_the_laboratory_eV": 1789, "eV_Å²": {"r²SCAN": 802.0, "ZBL": 749.0}}, "Sc on Cl": {"energy_in_the_laboratory_eV": 2268, "eV_Å²": {"r²SCAN": 1020.0, "ZBL": 950.0}}}}, {"energy_eV": 3000, "area_Å²": {"r²SCAN": 0.399, "LDA": 0.397, "PBE0": 0.399, "ωB97M-V": 0.399, "Hartree–Fock": 0.4, "MP2": 0.399, "CCSD(T)": 0.399, "ZBL": 0.38, "Kr–C": 0.404, "Molière": 0.425}, "formulas'_errors_in_%_of_r²SCAN's_area": {"ZBL": -4.7, "Kr–C": 1.3, "Molière": 6.5}, "nuclear_stopping": {"Cl on Sc": {"energy_in_the_laboratory_eV": 5366, "eV_Å²": {"r²SCAN": 1050.0, "ZBL": 1010.0}}, "Sc on Cl": {"energy_in_the_laboratory_eV": 6804, "eV_Å²": {"r²SCAN": 1340.0, "ZBL": 1270.0}}}}]}, "electronic_states": {"about": "In r²SCAN. The screening is the energy as a share of the bare nuclei's repulsion. The spin is the excess of electrons with one spin over those with the other, or 2S. Where S² is well over S(S + 1), the determinant mixes several spin states, and its spin needn't be the true ground state's. Other methods' spins are given where their lowest configuration's differs. A dipole is positive if the second atom's end is. The next configuration's energy is over the lowest's, and is given only where one that was run lies within 1 eV. It has to differ in its numbers of σ, π, δ or φ electrons, or of doubly filled orbitals.", "values": [{"distance_Å": 0.15, "screening": 0.356, "electrons": "18 σ, 16 π, 4 δ", "spin": 0, "S²": 0.91, "highest_filled_level_eV": -7.17, "dipole_D": -0.43, "next_configuration_eV": 0.49, "starts_tried": 13}, {"distance_Å": 0.2, "screening": 0.273, "electrons": "18 σ, 16 π, 4 δ", "spin": 0, "S²": 0.25, "highest_filled_level_eV": -5.56, "dipole_D": -0.16, "spin_in_other_methods": {"Hartree–Fock": 4}, "next_configuration_eV": 0.02, "starts_tried": 15}, {"distance_Å": 0.25, "screening": 0.219, "electrons": "18 σ, 16 π, 4 δ", "spin": 0, "S²": 0.0, "highest_filled_level_eV": -4.54, "dipole_D": -1.63, "spin_in_other_methods": {"Hartree–Fock": 2}, "next_configuration_eV": 0.22, "starts_tried": 12}, {"distance_Å": 0.3, "screening": 0.177, "electrons": "19 σ, 15 π, 4 δ", "spin": 2, "S²": 2.0, "highest_filled_level_eV": -3.64, "dipole_D": 0.33, "next_configuration_eV": 0.77, "starts_tried": 17}, {"distance_Å": 0.35, "screening": 0.141, "electrons": "18 σ, 16 π, 4 δ", "spin": 0, "S²": 0.0, "highest_filled_level_eV": -2.13, "dipole_D": 6.54, "spin_in_other_methods": {"Hartree–Fock": 2}, "next_configuration_eV": 0.19, "starts_tried": 14}, {"distance_Å": 0.4, "screening": 0.114, "electrons": "18 σ, 16 π, 4 δ", "spin": 0, "S²": 0.0, "highest_filled_level_eV": -2.49, "dipole_D": 6.48, "spin_in_other_methods": {"Hartree–Fock": 2}, "next_configuration_eV": 0.87, "starts_tried": 11}, {"distance_Å": 0.45, "screening": 0.0941, "electrons": "18 σ, 16 π, 4 δ", "spin": 0, "S²": 0.0, "highest_filled_level_eV": -2.83, "dipole_D": 6.5, "next_configuration_eV": 1.0, "starts_tried": 11}, {"distance_Å": 0.5, "screening": 0.0786, "electrons": "18 σ, 16 π, 4 δ", "spin": 4, "S²": 6.01, "highest_filled_level_eV": -3.13, "dipole_D": 0.65, "next_configuration_eV": 0.5, "starts_tried": 15}, {"distance_Å": 0.6, "screening": 0.057, "electrons": "18 σ, 16 π, 4 δ", "spin": 4, "S²": 6.01, "highest_filled_level_eV": -5.57, "dipole_D": 1.98, "starts_tried": 13}, {"distance_Å": 0.7, "screening": 0.0428, "electrons": "18 σ, 16 π, 4 δ", "spin": 0, "S²": 1.18, "highest_filled_level_eV": -4.82, "dipole_D": 1.37, "next_configuration_eV": 0.95, "starts_tried": 19}, {"distance_Å": 0.8, "screening": 0.0308, "electrons": "18 σ, 18 π, 2 δ", "spin": 4, "S²": 6.0, "highest_filled_level_eV": -4.57, "dipole_D": 1.17, "next_configuration_eV": 0.53, "starts_tried": 19}, {"distance_Å": 0.9, "screening": 0.0215, "electrons": "19 σ, 17 π, 2 δ", "spin": 4, "S²": 6.0, "highest_filled_level_eV": -3.59, "dipole_D": 1.24, "next_configuration_eV": 0.78, "starts_tried": 23}, {"distance_Å": 1.0, "screening": 0.0152, "electrons": "19 σ, 17 π, 2 δ", "spin": 4, "S²": 6.0, "highest_filled_level_eV": -3.18, "dipole_D": 1.11, "spin_in_other_methods": {"LDA": 2, "ωB97M-V": 2, "MP2": 0, "CCSD(T)": 2}, "next_configuration_eV": 0.0, "starts_tried": 28}, {"distance_Å": 1.1, "screening": 0.0111, "electrons": "20 σ, 17 π, 1 δ", "spin": 2, "S²": 2.27, "highest_filled_level_eV": -3.01, "dipole_D": 0.88, "spin_in_other_methods": {"Hartree–Fock": 4, "MP2": 0}, "next_configuration_eV": 0.03, "starts_tried": 22}, {"distance_Å": 1.2, "screening": 0.00818, "electrons": "21 σ, 16 π, 1 δ", "spin": 2, "S²": 2.03, "highest_filled_level_eV": -2.84, "dipole_D": 0.19, "spin_in_other_methods": {"LDA": 0, "PBE0": 0, "ωB97M-V": 0, "Hartree–Fock": 0, "MP2": 0, "CCSD(T)": 0}, "next_configuration_eV": 0.01, "starts_tried": 18}, {"distance_Å": 1.3, "screening": 0.00561, "electrons": "22 σ, 16 π", "spin": 0, "S²": 0.0, "highest_filled_level_eV": -3.67, "dipole_D": 0.57, "next_configuration_eV": 0.66, "starts_tried": 15}, {"distance_Å": 1.4, "screening": 0.00363, "electrons": "22 σ, 16 π", "spin": 0, "S²": 0.0, "highest_filled_level_eV": -3.61, "dipole_D": 0.9, "next_configuration_eV": 0.71, "starts_tried": 12}, {"distance_Å": 1.5, "screening": 0.00208, "electrons": "22 σ, 16 π", "spin": 0, "S²": 0.0, "highest_filled_level_eV": -3.64, "dipole_D": 0.92, "next_configuration_eV": 0.65, "starts_tried": 12}, {"distance_Å": 1.6, "screening": 0.000878, "electrons": "22 σ, 16 π", "spin": 0, "S²": 0.0, "highest_filled_level_eV": -3.71, "dipole_D": 0.86, "next_configuration_eV": 0.53, "starts_tried": 12}, {"distance_Å": 1.8, "screening": -0.000732, "electrons": "22 σ, 16 π", "spin": 0, "S²": 0.0, "highest_filled_level_eV": -3.89, "dipole_D": 0.96, "next_configuration_eV": 0.18, "starts_tried": 14}, {"distance_Å": 2.0, "screening": -0.00164, "electrons": "21 σ, 16 π, 1 δ", "spin": 2, "S²": 2.0, "highest_filled_level_eV": -2.97, "dipole_D": 2.6, "spin_in_other_methods": {"LDA": 0, "PBE0": 0, "ωB97M-V": 0, "MP2": 0, "CCSD(T)": 0}, "next_configuration_eV": 0.17, "starts_tried": 15}]}, "convergence_with_the_basis": [{"distance_Å": 0.3, "r²SCAN_eV": {"double_zeta": 3054.1, "triple_zeta": 3026.0, "quadruple_zeta": 3024.6}, "triple_over_quadruple_in_%": 0.0}, {"distance_Å": 0.7, "r²SCAN_eV": {"double_zeta": 320.9, "triple_zeta": 314.1, "quadruple_zeta": 313.7}, "triple_over_quadruple_in_%": 0.1}, {"distance_Å": 1.2, "r²SCAN_eV": {"double_zeta": 36.21, "triple_zeta": 35.04, "quadruple_zeta": 34.95}, "triple_over_quadruple_in_%": 0.3}, {"distance_Å": 1.6, "r²SCAN_eV": {"double_zeta": 2.977, "triple_zeta": 2.82, "quadruple_zeta": 2.804}, "triple_over_quadruple_in_%": 0.6}], "against_VASP": {"about": "How close VASP's PAW files can come. These are other runs than those above: r²SCAN without spin and with Fermi smearing of 0.3 eV, for the pair and its atoms, so that both codes treat spin and occupations alike. The values are free energies. VASP had its PBE-made files, a cubic box of 11 Å and the stated cutoff. Its error is against PySCF with all electrons, and includes those of its frozen cores, its overlapping spheres, its cutoff and its box, and that of PySCF's basis. The box's reached 3.5% in tests with Cs, at 3 eV. VASP's error is given as a percentage only where the all-electron repulsion is over 3 eV. A null is a run that didn't converge or finish, as VASP's may not where its spheres overlap far.", "values": [{"distance_Å": 0.8, "all_electrons_eV": 198.6, "VASP_eV": {"Cl and Sc at 400 eV": 85.83, "Cl and Sc_sv at 400 eV": 157.3, "Cl_h and Sc_sv_GW at 900 eV": 176.7}, "error_in_%": {"Cl and Sc at 400 eV": -56.8, "Cl and Sc_sv at 400 eV": -20.8, "Cl_h and Sc_sv_GW at 900 eV": -11.0}}, {"distance_Å": 0.9, "all_electrons_eV": 123.7, "VASP_eV": {"Cl and Sc at 400 eV": 70.5, "Cl and Sc_sv at 400 eV": 104.3, "Cl_h and Sc_sv_GW at 900 eV": 112.9}, "error_in_%": {"Cl and Sc at 400 eV": -43.0, "Cl and Sc_sv at 400 eV": -15.7, "Cl_h and Sc_sv_GW at 900 eV": -8.7}}, {"distance_Å": 1.0, "all_electrons_eV": 78.22, "VASP_eV": {"Cl and Sc at 400 eV": 57.92, "Cl and Sc_sv at 400 eV": 71.21, "Cl_h and Sc_sv_GW at 900 eV": 73.43}, "error_in_%": {"Cl and Sc at 400 eV": -25.9, "Cl and Sc_sv at 400 eV": -9.0, "Cl_h and Sc_sv_GW at 900 eV": -6.1}}, {"distance_Å": 1.1, "all_electrons_eV": 51.79, "VASP_eV": {"Cl and Sc at 400 eV": 47.4, "Cl and Sc_sv at 400 eV": 50.0, "Cl_h and Sc_sv_GW at 900 eV": 49.7}, "error_in_%": {"Cl and Sc at 400 eV": -8.5, "Cl and Sc_sv at 400 eV": -3.5, "Cl_h and Sc_sv_GW at 900 eV": -4.0}}, {"distance_Å": 1.2, "all_electrons_eV": 34.89, "VASP_eV": {"Cl and Sc at 400 eV": 37.87, "Cl and Sc_sv at 400 eV": 35.03, "Cl_h and Sc_sv_GW at 900 eV": 33.99}, "error_in_%": {"Cl and Sc at 400 eV": 8.5, "Cl and Sc_sv at 400 eV": 0.4, "Cl_h and Sc_sv_GW at 900 eV": -2.6}}, {"distance_Å": 1.3, "all_electrons_eV": 22.32, "VASP_eV": {"Cl and Sc at 400 eV": 27.64, "Cl and Sc_sv at 400 eV": 23.06, "Cl_h and Sc_sv_GW at 900 eV": 21.99}, "error_in_%": {"Cl and Sc at 400 eV": 23.8, "Cl and Sc_sv at 400 eV": 3.3, "Cl_h and Sc_sv_GW at 900 eV": -1.5}}, {"distance_Å": 1.4, "all_electrons_eV": 13.47, "VASP_eV": {"Cl and Sc at 400 eV": 18.01, "Cl and Sc_sv at 400 eV": 14.11, "Cl_h and Sc_sv_GW at 900 eV": 13.32}, "error_in_%": {"Cl and Sc at 400 eV": 33.7, "Cl and Sc_sv at 400 eV": 4.8, "Cl_h and Sc_sv_GW at 900 eV": -1.1}}, {"distance_Å": 1.5, "all_electrons_eV": 7.261, "VASP_eV": {"Cl and Sc at 400 eV": 10.23, "Cl and Sc_sv at 400 eV": 7.69, "Cl_h and Sc_sv_GW at 900 eV": 7.168}, "error_in_%": {"Cl and Sc at 400 eV": 41.0, "Cl and Sc_sv at 400 eV": 5.9, "Cl_h and Sc_sv_GW at 900 eV": -1.3}}, {"distance_Å": 1.6, "all_electrons_eV": 2.915, "VASP_eV": {"Cl and Sc at 400 eV": 4.595, "Cl and Sc_sv at 400 eV": 3.181, "Cl_h and Sc_sv_GW at 900 eV": 2.849}}, {"distance_Å": 1.8, "all_electrons_eV": -2.083, "VASP_eV": {"Cl and Sc at 400 eV": -1.693, "Cl and Sc_sv at 400 eV": -1.982, "Cl_h and Sc_sv_GW at 900 eV": -2.119}}, {"distance_Å": 2.0, "all_electrons_eV": -4.161, "VASP_eV": {"Cl and Sc at 400 eV": -4.133, "Cl and Sc_sv at 400 eV": -4.114, "Cl_h and Sc_sv_GW at 900 eV": -4.18}}]}, "run_times": ["a free atom's levels in PySCF, in r²SCAN and then Hartree–Fock, to choose its frozen core, 2 runs (1 atoms): 2 to 15 s each on 16 vCPUs (AMD EPYC).", "all-electron runs of a free atom in PySCF: a search of its configurations in r²SCAN, and then LDA, PBE0, ωB97M-V, Hartree–Fock, MP2 and CCSD(T), 2 runs (1 atoms): 9 to 108 s each on 16 vCPUs (AMD EPYC).", "all-electron runs of the pair at each distance in PySCF: a search of its configurations in r²SCAN, and then LDA, PBE0, ωB97M-V, Hartree–Fock, MP2 and CCSD(T) (2 atoms): 4,087 s on 16 vCPUs (AMD EPYC).", "a search of the pair's configurations, in all-electron Hartree–Fock in PySCF (2 atoms): 294 s on 16 vCPUs (AMD EPYC).", "all-electron runs of a free atom in PySCF, from each high-spin filling of its s and d orbitals: r²SCAN, LDA, PBE0, ωB97M-V, Hartree–Fock, MP2 and CCSD(T) (1 atoms): 92 s on 16 vCPUs (Intel Xeon).", "all-electron r²SCAN single points without spin in PySCF, of the pair and its atoms (2 atoms): 67 s on 16 vCPUs (Intel Xeon)."]}